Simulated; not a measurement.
{"formula": "BaAgCuCl5", "space_group": "C2/c", "property": "relaxed structure and formation energy", "method": {"name": "r²SCAN+U+rVV10 (U = 3 eV on Cu)", "program": "dft", "known_error": "On oxides, oxysalts and halides of mono- and divalent Cu in our tests, each left out of the fit of its elements' energies, it missed measured formation enthalpies by 0.02 eV per atom on average. Its competing phases and elements may have used any of our builds. Put on one zero, their energies agreed within 0.13 meV per atom in nine of ten, but about one magnetic run in fifty ended in another state."}, "notes": ["The hull is built from a list of measured and predicted phases of these elements, in the same method. Most of those were relaxed by a learned potential and then loosely by DFT, which in a few left the potential's cell as it was.", "The energies of the metals with a U, and of O₂, F₂ and Cl₂, each have a shift that is fitted to measured formation enthalpies.", "A label such as Cl1 counts that element's sites, in the structure's order.", "The formation energy is relative to fcc Ag, bcc Ba, Cu's fitted energy and Cl₂'s fitted energy.", "Our list of phases has no other structure of this formula, so none was compared.", "r²SCAN+U+rVV10 can choose the wrong magnetic order, or give one to a crystal that really has none."], "caution": "Some of these results are doubtful; see the notes after them.", "structure": {"cell": {"a": 8.162, "b": 12.342, "c": 8.791, "beta": 111.2}, "sites": [["Ag", "4a", 0, 0, 0], ["Ba", "4e", 0, 0.341, 0.25], ["Cu", "4e", 0, 0.6635, 0.25], ["Cl", "4e", 0, 0.0882, 0.25], ["Cl", "8f", 0.1009, 0.2219, 0.6029], ["Cl", "8f", 0.1688, 0.4471, 0.9531]], "relaxed_in": "r²SCAN+U+rVV10 (U = 3 eV on Cu)", "before_relaxation": {"source": "a calculated one from the Alexandria database", "space_group": "C2/c", "cell": {"a": 8.283, "b": 12.58, "c": 9.171, "beta": 111.61}, "sites": [["Ag", "4a", 0, 0, 0], ["Ba", "4e", 0, 0.3289, 0.25], ["Cu", "4e", 0, 0.6582, 0.25], ["Cl", "4e", 0, 0.0787, 0.25], ["Cl", "8f", 0.0939, 0.2296, 0.5995], ["Cl", "8f", 0.1689, 0.4576, 0.9361]]}}, "values": {"formation_energy_eV_per_atom": -1.481, "energy_above_hull_meV_per_atom": 64, "band_gap_eV": 0.0, "states_at_fermi_level_per_eV_per_atom": 0.26, "unenhanced_sommerfeld_coefficient_mJ_per_K2_per_mol_of_atoms": 0.6, "density_g_per_cm3": 3.91, "volume_Å3_per_atom": 25.8, "magnetic_order": "antiferromagnetic", "kind_of_order_is_decided_in_this_method": false, "net_moment_μB_per_formula_unit": 0.0, "dimensions_of_bonding": 3, "is_polar": false, "nearest_neighbours_Å": {"Cu–Cl": 2.26, "Ag–Cl": 2.45, "Ba–Cl": 3.12}, "neighbours": {"Ag": "6 Cl (2 at 2.45, 2 at 2.66 and 2 at 2.91 Å) [AgCl₆ octahedron, uneven bonds, angles 77 to 103°]", "Ba": "9 Cl at 3.12 to 3.61 Å", "Cu": "4 Cl (2 at 2.26 and 2 at 2.27 Å) [CuCl₄ tetrahedron, angles 100 to 126°]", "Cl1": "2 Ag at 2.45 Å (127° apart) and 1 Ba at 3.12 Å", "Cl2": "1 Cu at 2.26 Å, 1 Ag at 2.91 Å and 2 Ba at 3.14 and 3.26 Å", "Cl3": "1 Cu at 2.27 Å, 1 Ag at 2.66 Å (Cu–Cl–Ag 124°) and 2 Ba at 3.19 and 3.61 Å"}, "shortest_distances_of_other_pairs_Å": {"Ba–Cu": 3.98}, "lowest_mixture_of_other_formulas": [{"formula": "BaCl2", "space_group": "Pnma", "share_of_atoms": 0.375, "formation_energy_eV_per_atom": -2.955, "structure_is_from": "the Materials Project"}, {"formula": "CuCl2", "space_group": "C2/m", "share_of_atoms": 0.375, "formation_energy_eV_per_atom": -0.754, "structure_is_from": "the Materials Project"}, {"formula": "AgCl", "space_group": "Fm-3m", "share_of_atoms": 0.25, "formation_energy_eV_per_atom": -0.617, "structure_is_from": "the Materials Project"}], "energy_above_that_mixture_meV_per_atom": 64}, "notes_on_the_results": {"notes": ["DFT reaches this structure both by itself and after a learned potential has taken the relaxation's first steps. No distortion of lower symmetry was looked for, except any that an order of spins or orbitals brings, so the crystal may be unstable against one.", "The states at the Fermi level are averaged over about 0.1 eV. Its bands overlap so little that this average may be what gives it most of them, so they and the Sommerfeld coefficient are only rough.", "Through its 6 Cl, Ag shares edges with 4 Ba, and corners with 2 Ag (Ag–Cl–Ag 127°), 2 Ba and 4 Cu. Through its 9 Cl, Ba shares edges with 4 Ag, 4 Ba and 3 Cu, and corners with 2 Ag and 2 Cu. Through its 4 Cl, Cu shares edges with 3 Ba, and corners with 4 Ag and 2 Ba.", "The magnetic order is undecided, since the lowest states are too close to rank with confidence.", "Occupations of the d shells' natural orbitals, out of 1 for each spin, with U = 3 eV on Cu: Cu, majority 1.00 × 3, 0.99 × 2 and minority 1.00, 0.99 × 3, 0.65.", "The electrons with a U may settle in several states, and this is the lowest that a search found in this cell.", "It has no gap, as the valence and conduction bands overlap, by at least 0.06 eV.", "The crystal comes out as a metal with its U, which suits insulators: a U favours moments, and an order of charges or orbitals that would open a gap can be missed."]}, "run_times": {"relaxation_and_ground_state": ["The learned potential PET-MAD, first guess at the structure, which DFT may not use (16 atoms): 16 s on 4 vCPUs (Intel Xeon).", "r²SCAN+U+rVV10 single point, 5 runs (16 atoms): from 10 s (48 k-points, light settings) to 45 s (24 k-points, spin-polarised) on 4 vCPUs (Intel Xeon), summing to 2.4 min.", "r²SCAN+U+rVV10 single point, 14 runs (spin-polarised): from 8 s (16 atoms, 48 k-points, light settings) to 98 s (16 atoms, 216 k-points) on 16 vCPUs, summing to 7.2 min.", "r²SCAN+U+rVV10 search for the lowest filling of the orbitals, 3 runs (16 atoms, spin-polarised, light settings): from 51 s (8 k-points) to 7.5 min (9 k-points) on 4 vCPUs (Intel Xeon), summing to 12 min.", "r²SCAN+U+rVV10 relaxation, 2 runs (16 atoms, spin-polarised): 12 s (45 k-points, 5 steps) and 64 s (100 k-points, 6 steps) on 16 vCPUs.", "r²SCAN+U+rVV10 single point with band energies, 3 runs (16 atoms, 216 k-points, spin-polarised): from 78 s (bands at 32 k-points) to 3.6 min (bands at 196 k-points) on 16 vCPUs (Intel Xeon), summing to 7.0 min.", "Together these used 5.1 vCPU-hours."]}}